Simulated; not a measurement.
{"formula": "Ag2InAlO4", "space_group": "P-3m1", "property": "dielectric response", "method": {"name": "r²SCAN perturbation theory, at 0 K", "program": "dft"}, "notes": ["In our tests on crystals that have gaps under 1.5 eV and no Pb or Bi, the electronic permittivity was up to 40% off.", "The indices and the reflectance, at normal incidence, hold well below the gap and above the vibrations, and the polarisability is by Clausius and Mossotti's relation. A single permittivity is a mean over directions, and the single index and the reflectance follow from the mean electronic permittivity. The principal indices are listed lowest first, and the birefringence is their spread.", "Tensors have x along a and y in the plane of a and b, and a Born tensor is that of the atom at its site's listed position, with a row for each direction of the field. An element's sites are numbered in the structure's order.", "The listed frequencies are harmonic, at Γ and transverse, with each degenerate set given once. Stability away from Γ wasn't calculated.", "The remaining notes are on the crystal's structure and ground state.", "r²SCAN puts Cu's and Ag's filled d levels too high, so such a compound's gap is typically 0.8 to 1.5 eV too narrow, and can close."], "caution": "Some of these results are doubtful; see the notes after them.", "structure": {"cell": {"a": 3.071, "c": 12.557}, "sites": [["Ag", "2d", "1/3", "2/3", 0.2604], ["In", "1a", 0, 0, 0], ["Al", "1b", 0, 0, 0.5], ["O", "2d", "1/3", "2/3", 0.094], ["O", "2d", "1/3", "2/3", 0.4279]], "relaxed_in": "r²SCAN", "starting_structure": "a calculated one from the Open Quantum Materials Database"}, "values": {"static_permittivity": 9.82, "electronic_permittivity": 5.22, "ionic_permittivity": 4.6, "refractive_index": 2.28, "principal_refractive_indices": [2.239, 2.308, 2.308], "birefringence": 0.069, "reflectance_below_the_gap": 0.153, "electronic_polarisability_Å3_per_formula_unit": 14.3, "static_permittivity_tensor": [[10.8, 0, 0], [0, 10.8, 0], [0, 0, 7.79]], "electronic_permittivity_tensor": [[5.32, 0, 0], [0, 5.32, 0], [0, 0, 5.01]], "born_charges_e": [{"site": "Ag", "mean": 1.1, "tensor": [[0.69, 0, 0], [0, 0.69, 0], [0, 0, 1.92]]}, {"site": "In", "mean": 3.12, "tensor": [[3.32, 0, 0], [0, 3.32, 0], [0, 0, 2.73]]}, {"site": "Al", "mean": 3.21, "tensor": [[3.28, 0, 0], [0, 3.28, 0], [0, 0, 3.07]]}, {"site": "O1", "mean": -2.13, "tensor": [[-2.0, 0, 0], [0, -2.0, 0], [0, 0, -2.39]]}, {"site": "O2", "mean": -2.13, "tensor": [[-1.98, 0, 0], [0, -1.98, 0], [0, 0, -2.42]]}], "infrared_active_frequencies_cm-1": [31, 91, 202, 341, 358, 394, 572, 701], "permittivity_that_each_adds": [0.13, 0.16, 0.0, 0.01, 1.78, 1.61, 0.88, 0.04], "other_optical_frequencies_cm-1": [58, 185, 360, 379, 654, 690], "highest_polar_longitudinal_frequency_cm-1": 740}, "ground_state": {"method": "r²SCAN", "program": "dft", "energy_above_hull_meV_per_atom": 96, "magnetic_order": "none"}, "notes_on_the_results": {"notes": ["The k-mesh may be coarse for the vibrations. It wasn't refined further, since a small error in their forces would change the static permittivity by under 4%.", "Of the 4.60 that the ions add to the mean permittivity, 1.78 comes from the vibration at 358 cm⁻¹ (kinetic energy 50% O and 49% Al), 1.61 from that at 394 cm⁻¹ (79% O and 20% In) and 0.88 from that at 572 cm⁻¹ (80% O and 11% Al). The lowest vibration that adds 0.1 or more is at 31 cm⁻¹ (44% In, 30% O and 16% Al), and adds 0.13. The polar vibrations' mean frequency, weighted by what each adds and taken over inverse squares, is 162 cm⁻¹.", "The lowest optical vibration's kinetic energy is 44% In, 30% O and 16% Al, and the highest one's 69% O and 28% Al.", "The structure's symmetry forbids piezoelectricity."], "on_the_method": {"known_error": "In our tests against measurements, in r²SCAN, electronic permittivities over 5, in transition metals' compounds, were typically 16% too high (12 crystals), and static ones under 20 in those compounds were 13% off (10, mostly measured at room temperature)."}}, "run_times": {"this_property": ["r²SCAN DFPT Γ-point phonons, permittivity and Born charges with their ground state (8 atoms, 225 k-points, further k-points of its own for the field's response): 31 s on 16 vCPUs (AMD EPYC)."]}}